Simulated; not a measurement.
{"formula": "VFeRu3", "space_group": "P-1", "property": "Mössbauer parameters", "of": {"nucleus": "99Ru"}, "method": {"name": "r²SCAN", "program": "dft", "known_error": "In our tests its isomer shifts missed 11 measured ones by 0.06 mm/s on average, of a range of 1.9."}, "notes": ["The parameters are for atoms at rest. Velocities are for the γ ray of 89.4 keV. The coupling is eQVzz, for the excited level's tabulated quadrupole moment Q of +231 mb (Stone, IAEA, INDC(NDS)-0833, 2021). A site's number counts its element's sites in the structure's order.", "The hyperfine field rests on the calculated magnetic order, leaves out its orbital and dipolar parts, which can be as large, and isn't given as a value. In our tests on two oxides, with parallel spins, it was 0.9 and 2.9 times the measured one.", "The isomer shift is against Ru metal, from the density at the nucleus by a straight line that is fitted to the measured shifts of 11 sites. Four of those are complex ions, which we calculated in salts of our own choice. We haven't compared this nucleus's calculated couplings with measured ones.", "The gradients are those of the magnetic state, whose order, uneven filling of the orbitals or slight distortion can give a site a gradient or an asymmetry that the structure's symmetry forbids.", "The remaining notes are on the crystal's structure and ground state.", "r²SCAN puts the magnetic metals Cr, Fe and Co too low in energy beside many of their compounds, so one that has been made can seem unstable, most of all where that element is among its competing phases.", "r²SCAN can give a metal moments that are too large, or that the real one lacks, and can choose the wrong order."], "values": {"sites": {"Ru1": {"isomer_shift_mm_per_s": 0.1, "quadrupole_coupling_mm_per_s": -0.3, "Vzz_1e21_V_per_m2": -3.82, "asymmetry": 0.55, "Vzz_axis": "towards a neighbouring Ru", "contact_hyperfine_field_T": null}, "Ru2": {"isomer_shift_mm_per_s": 0.04, "quadrupole_coupling_mm_per_s": -0.2, "Vzz_1e21_V_per_m2": -2.59, "asymmetry": 0.51, "Vzz_axis": "towards a neighbouring Ru", "contact_hyperfine_field_T": null}, "Ru3": {"isomer_shift_mm_per_s": 0.11, "quadrupole_coupling_mm_per_s": 0.16, "Vzz_1e21_V_per_m2": 2.01, "asymmetry": 0.44, "Vzz_axis": "at 15° to its shortest bond (to Fe)", "contact_hyperfine_field_T": null}}, "mean_isomer_shift_mm_per_s": 0.08}, "structure": {"cell": {"a": 4.631, "b": 5.003, "c": 6.863, "alpha": 108.96, "beta": 90.98, "gamma": 116.93}, "sites": [["V", "2i", 0.0464, 0.3982, 0.1616], ["Fe", "2i", 0.2496, 0.8139, 0.5565], ["Ru", "2i", 0.1589, 0.9869, 0.2406], ["Ru", "2i", 0.3561, 0.4025, 0.646], ["Ru", "2i", 0.4362, 0.1967, 0.9452]], "relaxed_in": "r²SCAN", "starting_structure": "a calculated one from the Alexandria database"}, "ground_state": {"method": "r²SCAN", "program": "dft", "energy_above_hull_meV_per_atom": 139, "magnetic_order": "antiferromagnetic"}, "notes_on_the_results": {"notes": ["At Ru1 the calculation gives a contact hyperfine field of size 6.6 T.", "At Ru2 the calculation gives a contact hyperfine field of size 5.9 T.", "At Ru3 the calculation gives a contact hyperfine field of size 5.3 T.", "By Löwdin's projections, Ru1's d orbitals hold 7.32 electrons, and dxy + dx²−y² − (dxz + dyz)/2 − dz² is +0.02, with z along the axis of Vzz; Ru2's d orbitals hold 7.34 electrons, and dxy + dx²−y² − (dxz + dyz)/2 − dz² is +0.05, with z along the axis of Vzz; Ru3's d orbitals hold 7.28 electrons, and dxy + dx²−y² − (dxz + dyz)/2 − dz² is +0.04, with z along the axis of Vzz. These counts move charge from anions to cations, so they compare only between sites with like neighbours, and to about 0.03 electron. A positive imbalance makes Vzz more positive, but uneven p orbitals, which aren't counted, often outweigh it."]}, "run_times": {"this_property": ["r²SCAN single point with electric field gradients, 2 runs (20 atoms, spin-polarised): 7.1 min (378 k-points) and 11 min (756 k-points) on 16 vCPUs (Intel Xeon).", "r²SCAN single point (20 atoms, 360 k-points, spin-polarised): 4.8 min on 16 vCPUs (Intel Xeon).", "Together these used 6.2 vCPU-hours."]}}